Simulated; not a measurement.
{"material": "amorphous Fe₆₈B₁₈Zr₁₄", "nominal_atomic_percent": {"B": 18.0, "Fe": 68.0, "Zr": 14.0}, "how_its_cells_were_made": "The learned potential PET-OMat-S 1.0 cooled 4 melts of about 100 atoms (starting temperature 2900 to 3200 K) at 81 to 87 K/ps, with its pressure corrected to DFT's, to 45% of their starting temperature, and then to 300 K in a few ps. VASP, in r²SCAN at one k-point, with collinear spin from a ferromagnetic start, then relaxed each glass's atoms and volume at 0 K. So fast a quench leaves more disorder than a real glass has, and the composition may really crystallise or unmix.", "cell": "Number 1 of 4. One cell's values scatter about the glass's.", "atoms_in_the_cell": {"B": 18, "Fe": 68, "Zr": 14}, "structure": {"method": "A learned potential's quench, relaxed in r²SCAN by VASP.", "cubic_cell_side_angstrom": 10.663, "positions_angstrom": {"B": [[4.05, 9.88, 6.36], [2.74, 3.01, 6.61], [1.43, 1.59, 0.03], [5.13, 7.18, 0.98], [4.11, 10.22, 9.68], [1.65, 9.85, 2.45], [0.89, 8.05, 6.86], [5.13, 3.22, 9.75], [1.4, 5.26, 4.24], [2.12, 7.85, 10.47], [8.78, 9.4, 4.27], [4.79, 5.54, 1.65], [0.39, 8.83, 10.47], [7.16, 8.6, 7.41], [8.93, 3.57, 9.44], [9.46, 1.26, 1.39], [6.67, 2.64, 2.33], [2.0, 8.56, 3.67]], "Fe": [[2.33, 9.9, 0.14], [5.01, 6.41, 8.16], [6.22, 10.1, 6.27], [10.61, 6.56, 3.36], [7.14, 2.32, 9.16], [10.18, 2.1, 10.23], [9.32, 8.06, 0.84], [6.62, 4.79, 5.69], [0.41, 2.64, 1.73], [2.02, 9.39, 5.71], [1.68, 1.99, 8.45], [10.42, 8.96, 2.98], [6.59, 9.3, 4.02], [8.83, 10.47, 10.44], [3.89, 8.4, 4.7], [2.85, 0.05, 3.95], [8.96, 2.97, 5.44], [4.54, 1.9, 2.57], [8.39, 7.59, 3.05], [7.34, 6.4, 7.52], [7.16, 4.75, 9.71], [4.63, 2.96, 5.63], [4.91, 5.46, 10.2], [5.68, 4.05, 7.82], [7.22, 10.45, 8.48], [4.1, 8.17, 10.01], [5.07, 4.21, 3.25], [8.59, 9.9, 6.34], [10.55, 3.88, 3.79], [0.54, 0.01, 9.36], [10.45, 3.8, 7.87], [1.65, 7.04, 5.26], [6.9, 1.96, 6.6], [2.36, 1.08, 1.84], [10.33, 8.42, 5.25], [3.35, 3.92, 8.51], [0.23, 10.57, 1.12], [1.31, 7.93, 1.67], [8.09, 3.97, 7.51], [1.26, 5.09, 2.03], [8.06, 2.59, 0.7], [2.79, 10.26, 8.11], [2.65, 1.02, 6.08], [9.32, 5.71, 8.9], [3.46, 1.37, 10.29], [4.96, 0.66, 4.74], [0.64, 2.23, 6.15], [0.45, 10.38, 6.98], [1.51, 8.51, 8.72], [1.29, 4.43, 6.15], [5.12, 9.18, 8.18], [0.95, 4.21, 9.87], [8.54, 10.26, 2.32], [5.96, 3.87, 0.98], [6.77, 8.69, 1.62], [0.44, 6.69, 10.29], [2.74, 6.17, 9.22], [6.48, 0.61, 2.74], [8.7, 2.25, 3.01], [3.06, 6.46, 0.91], [0.94, 6.16, 7.77], [6.89, 6.03, 1.31], [5.53, 7.73, 6.22], [7.89, 0.68, 4.69], [3.21, 7.89, 7.17], [2.88, 6.51, 3.24], [6.54, 2.64, 4.35], [7.83, 7.75, 5.5]], "Zr": [[9.44, 4.98, 0.88], [5.99, 0.66, 0.18], [2.44, 2.96, 3.94], [0.09, 0.61, 4.16], [9.3, 1.31, 7.83], [7.98, 4.76, 3.42], [3.15, 3.68, 0.73], [4.7, 1.39, 7.96], [5.68, 6.84, 3.61], [3.72, 5.45, 5.89], [9.53, 8.41, 8.3], [9.65, 5.8, 5.96], [6.89, 7.74, 9.84], [4.09, 9.29, 2.1]]}}, "density": {"method": "The volume that VASP's r²SCAN gave after the learned potential's quench.", "known_error": "Against 31 measured amorphous metals it was 3% high on average, and its root-mean-square error in a change was 9%.", "g_per_cm3": 7.22}}